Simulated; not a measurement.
{"formula": "C16H18Cs2N4O12V2", "space_group": "P-1", "property": "phonon spectrum", "method": {"name": "harmonic phonons by finite displacements in r²SCAN+rVV10", "program": "The DFT code for the forces and phonopy 4.13 for the interpolation, with our own scripts for the force constants and sums", "known_error": "In our tests of r²SCAN on insulators without moments, the highest optical frequency at Γ, without any longitudinal shift, was typically 1.3% from the measured one (91 crystals) and the entropy at 298 K 1.2% (62), with nine in ten within about 6 and 4%, but one soft polar mode was 30% too low."}, "notes": ["The force constants are from frozen waves at 8 distinct wavevectors, on a superlattice that is at least 14 Å across.", "The LO–TO splitting is from Born charges and ε∞ found by perturbation theory with r²SCAN.", "The optical frequencies at Γ are without the shift of the longitudinal modes.", "The sums over the modes are given whether or not the crystal survives to each temperature, and leave out anharmonicity and thermal expansion.", "An instability between the calculated wavevectors could be missed, as could a weak one to a uniform strain.", "The Debye temperature is that of a Debye spectrum with the same mean frequency, and can lie far from the usual one, which rests on the sound waves.", "Wavevectors q are in the reciprocal axes of the conventional cell.", "The remaining notes are on the crystal's structure and ground state.", "The gap in r²SCAN+rVV10 is typically 20 to 30% too narrow, by our tests."], "caution": "Some of these results are doubtful; see the notes after them.", "values": {"has_imaginary_modes": null, "highest_frequency_cm-1": 3565, "optical_frequencies_at_gamma_cm-1": [43, 55, 55, 57, 62, 66, 70, 72, 74, 78, 80, 86, 89, 90, 102, 107, 112, 116, 116, 122, 127, 148, 148, 154, 164, 167, 180, 181, 186, 210, 221, 235, 235, 238, 252, 256, 269, 271, 279, 282, 290, 301, 317, 325, 332, 338, 356, 356, 363, 366, 380, 413, 431, 446, 463, 484, 484, 505, 520, 523, 553, 553, 559, 563, 579, 584, 590, 621, 630, 633, 635, 646, 655, 680, 694, 695, 732, 747, 761, 765, 766, 773, 778, 796, 798, 831, 833, 846, 884, 885, 893, 915, 926, 932, 943, 950, 964, 965, 968, 983, 986, 986, 1000, 1007, 1041, 1055, 1055, 1076, 1094, 1148, 1159, 1182, 1192, 1257, 1263, 1274, 1275, 1312, 1319, 1326, 1385, 1385, 1386, 1398, 1442, 1464, 1485, 1499, 1502, 1535, 1562, 1568, 1583, 1602, 1607, 1618, 1627, 1628, 1631, 1687, 1690, 3119, 3119, 3150, 3150, 3157, 3157, 3162, 3162, 3213, 3214, 3315, 3325, 3346, 3351, 3490, 3493, 3554, 3554], "highest_longitudinal_frequency_at_gamma_cm-1": 3565, "frequencies_at_zone_boundary_cm-1": {"q = (1/2, 1/2, 0)": [19, 34, 45, 45, 48, 55, 55, 58, 63, 66, 67, 69, 76, 82, 94, 94, 95, 97, 105, 112, 116, 123, 126, 134, 140, 142, 152, 155, 165, 177, 180, 186, 214, 224, 228, 241, 243, 253, 258, 268, 271, 279, 284, 292, 307, 317, 325, 330, 340, 353, 361, 367, 369, 382, 409, 428, 451, 468, 481, 484, 502, 520, 525, 548, 561, 561, 572, 577, 585, 591, 621, 634, 634, 644, 648, 654, 660, 690, 693, 739, 748, 762, 765, 767, 773, 781, 790, 804, 828, 833, 844, 881, 884, 895, 917, 929, 932, 947, 952, 961, 963, 966, 982, 988, 998, 999, 1007, 1040, 1055, 1056, 1077, 1094, 1148, 1159, 1182, 1191, 1259, 1260, 1274, 1275, 1311, 1319, 1328, 1384, 1386, 1389, 1398, 1438, 1471, 1482, 1500, 1501, 1534, 1560, 1575, 1581, 1603, 1607, 1617, 1627, 1632, 1634, 1689, 1690, 3119, 3119, 3150, 3150, 3157, 3157, 3162, 3162, 3213, 3214, 3316, 3326, 3344, 3360, 3490, 3494, 3555, 3556], "q = (0, 0, 1/2)": [22, 35, 38, 44, 50, 53, 56, 57, 61, 64, 74, 74, 76, 86, 91, 94, 95, 97, 100, 108, 113, 114, 126, 128, 148, 150, 151, 166, 170, 173, 183, 185, 214, 222, 228, 242, 246, 254, 256, 264, 271, 276, 287, 296, 303, 315, 321, 330, 340, 355, 356, 362, 369, 380, 408, 431, 450, 464, 483, 485, 507, 522, 523, 552, 552, 560, 563, 581, 584, 594, 620, 631, 633, 634, 646, 656, 682, 692, 695, 744, 745, 762, 765, 767, 771, 777, 791, 807, 830, 834, 845, 881, 887, 894, 918, 924, 934, 943, 960, 960, 962, 976, 982, 988, 989, 1000, 1007, 1041, 1055, 1056, 1076, 1094, 1148, 1159, 1182, 1193, 1257, 1263, 1274, 1275, 1312, 1320, 1329, 1385, 1385, 1386, 1399, 1441, 1465, 1485, 1501, 1502, 1540, 1562, 1568, 1583, 1601, 1607, 1619, 1628, 1629, 1632, 1689, 1689, 3119, 3119, 3150, 3150, 3157, 3157, 3162, 3162, 3213, 3214, 3315, 3334, 3350, 3352, 3491, 3493, 3554, 3562], "q = (1/2, 0, 0)": [25, 34, 40, 46, 49, 50, 59, 60, 69, 71, 72, 72, 76, 84, 86, 87, 92, 98, 102, 109, 116, 120, 125, 129, 139, 142, 155, 163, 166, 176, 179, 188, 213, 224, 227, 237, 243, 256, 256, 270, 272, 279, 284, 290, 310, 317, 325, 330, 345, 355, 356, 360, 369, 382, 410, 427, 450, 470, 480, 484, 504, 520, 523, 547, 559, 563, 572, 580, 584, 591, 622, 632, 636, 644, 647, 653, 658, 692, 693, 742, 745, 760, 765, 766, 778, 778, 797, 798, 826, 836, 846, 881, 885, 895, 916, 926, 933, 946, 953, 962, 966, 971, 986, 987, 987, 1000, 1007, 1040, 1055, 1056, 1076, 1096, 1148, 1159, 1182, 1191, 1255, 1264, 1274, 1275, 1312, 1319, 1326, 1385, 1385, 1389, 1398, 1442, 1464, 1487, 1498, 1502, 1534, 1562, 1571, 1583, 1604, 1607, 1618, 1626, 1630, 1637, 1688, 1690, 3119, 3119, 3150, 3150, 3157, 3157, 3162, 3162, 3213, 3214, 3316, 3326, 3344, 3362, 3490, 3493, 3555, 3555], "q = (1/2, 0, 1/2)": [26, 32, 40, 43, 44, 52, 57, 61, 62, 65, 69, 71, 75, 81, 90, 95, 99, 102, 103, 109, 119, 120, 124, 127, 144, 146, 156, 160, 161, 168, 180, 188, 217, 220, 226, 245, 246, 252, 258, 266, 274, 274, 287, 294, 302, 319, 320, 333, 340, 355, 356, 367, 369, 382, 412, 428, 448, 468, 480, 484, 503, 522, 523, 545, 559, 563, 574, 579, 582, 592, 621, 632, 636, 642, 649, 653, 659, 689, 696, 737, 751, 762, 765, 767, 777, 777, 791, 804, 828, 831, 846, 880, 887, 894, 918, 924, 936, 947, 951, 957, 965, 966, 983, 986, 996, 1001, 1007, 1040, 1056, 1056, 1076, 1095, 1148, 1159, 1182, 1191, 1255, 1264, 1274, 1275, 1311, 1318, 1328, 1385, 1385, 1389, 1398, 1442, 1464, 1486, 1498, 1503, 1535, 1562, 1572, 1583, 1603, 1608, 1619, 1626, 1631, 1635, 1689, 1690, 3119, 3119, 3150, 3150, 3157, 3157, 3162, 3162, 3213, 3214, 3315, 3330, 3344, 3359, 3490, 3493, 3555, 3555], "q = (1/2, 1/2, 1/2)": [27, 35, 38, 46, 47, 51, 58, 64, 64, 66, 72, 72, 76, 80, 91, 94, 95, 102, 108, 110, 117, 118, 126, 128, 140, 147, 151, 157, 165, 168, 181, 185, 221, 223, 225, 244, 246, 254, 255, 267, 271, 275, 287, 290, 310, 316, 321, 332, 342, 352, 360, 362, 368, 382, 413, 428, 448, 467, 482, 484, 506, 522, 522, 544, 560, 561, 572, 580, 584, 592, 621, 633, 636, 642, 649, 653, 660, 688, 696, 741, 746, 761, 765, 765, 773, 782, 799, 800, 828, 833, 843, 882, 884, 895, 919, 926, 933, 940, 959, 962, 966, 969, 986, 986, 987, 1001, 1008, 1041, 1055, 1056, 1077, 1094, 1147, 1159, 1182, 1190, 1259, 1260, 1274, 1275, 1312, 1320, 1326, 1384, 1386, 1391, 1398, 1438, 1471, 1482, 1499, 1502, 1535, 1560, 1575, 1581, 1604, 1607, 1617, 1627, 1630, 1636, 1689, 1690, 3119, 3119, 3150, 3150, 3157, 3157, 3162, 3162, 3213, 3214, 3315, 3330, 3344, 3358, 3491, 3494, 3555, 3556], "q = (0, 1/2, 1/2)": [27, 35, 39, 46, 50, 51, 58, 60, 66, 71, 73, 75, 79, 83, 84, 92, 100, 102, 104, 106, 113, 118, 122, 126, 144, 151, 153, 158, 167, 171, 184, 185, 215, 221, 230, 241, 246, 253, 255, 268, 270, 275, 285, 292, 304, 317, 325, 331, 343, 352, 360, 361, 368, 381, 410, 430, 450, 467, 482, 486, 505, 521, 524, 554, 554, 560, 562, 580, 582, 594, 621, 632, 632, 634, 647, 658, 683, 689, 694, 735, 746, 762, 765, 767, 776, 786, 798, 799, 831, 832, 845, 884, 886, 893, 917, 926, 932, 944, 951, 964, 964, 976, 982, 985, 987, 1000, 1008, 1041, 1055, 1056, 1078, 1092, 1148, 1159, 1182, 1191, 1260, 1260, 1274, 1275, 1312, 1320, 1326, 1385, 1385, 1385, 1401, 1438, 1469, 1481, 1500, 1502, 1537, 1563, 1574, 1580, 1602, 1608, 1620, 1627, 1630, 1631, 1689, 1690, 3119, 3119, 3150, 3150, 3157, 3157, 3162, 3162, 3213, 3214, 3315, 3336, 3346, 3350, 3493, 3493, 3555, 3558], "q = (0, 1/2, 0)": [30, 34, 38, 39, 47, 49, 57, 68, 68, 69, 72, 72, 74, 84, 85, 90, 97, 100, 109, 111, 115, 117, 117, 128, 142, 151, 153, 161, 167, 179, 185, 187, 211, 226, 230, 236, 237, 253, 256, 268, 272, 279, 280, 296, 303, 315, 324, 332, 343, 351, 360, 362, 370, 381, 410, 430, 447, 468, 484, 485, 507, 520, 524, 553, 554, 560, 563, 582, 583, 591, 622, 628, 633, 636, 644, 658, 679, 694, 696, 735, 745, 761, 766, 768, 772, 780, 790, 805, 830, 833, 851, 883, 884, 896, 918, 927, 931, 953, 958, 959, 962, 967, 981, 987, 990, 1000, 1006, 1041, 1055, 1056, 1077, 1092, 1148, 1159, 1182, 1192, 1260, 1261, 1274, 1274, 1313, 1320, 1327, 1384, 1385, 1385, 1400, 1438, 1470, 1481, 1501, 1501, 1536, 1562, 1574, 1580, 1602, 1607, 1618, 1627, 1630, 1632, 1688, 1690, 3119, 3119, 3150, 3150, 3157, 3157, 3162, 3162, 3213, 3214, 3316, 3325, 3347, 3353, 3493, 3493, 3554, 3554]}, "dispersion_cm-1": {"(ζ, 0, 0)": {"ζ = 0": [0, 0, 0, 43, 55, 56, 57, 62, 67, 70, 72, 75, 80, 80, 88, 89, 90, "…", 3357, 3490, 3493, 3554, 3556], "ζ = 1/4*": [20, 23, 33, 44, 47, 54, 58, 64, 65, 69, 71, 75, 80, 84, 88, "…", 3359, 3490, 3493, 3554, 3555], "ζ = 1/2": [25, 34, 40, 46, 49, 50, 59, 60, 69, 71, 72, 72, 77, 84, 86, "…", 3362, 3490, 3493, 3555, 3555]}, "(0, ζ, 0)": {"ζ = 0": [0, 0, 0, 43, 55, 55, 57, 62, 67, 70, 72, 74, 78, 80, 88, 89, 90, "…", 3353, 3493, 3493, 3554, 3554], "ζ = 1/4*": [18, 23, 34, 43, 48, 54, 55, 60, 66, 71, 72, 74, 77, 83, 85, "…", 3353, 3492, 3493, 3554, 3554], "ζ = 1/2": [30, 34, 38, 39, 47, 49, 57, 68, 68, 69, 72, 72, 74, 84, 85, "…", 3353, 3493, 3493, 3554, 3554]}, "(0, 0, ζ)": {"ζ = 0": [0, 0, 0, 43, 55, 55, 57, 66, 66, 70, 72, 74, 80, 81, 86, 89, 90, 102, "…", 3355, 3490, 3493, 3554, 3563], "ζ = 1/4*": [14, 22, 33, 41, 52, 55, 55, 60, 63, 69, 73, 76, 77, 83, 88, "…", 3354, 3490, 3493, 3554, 3563], "ζ = 1/2": [22, 35, 38, 44, 50, 53, 56, 57, 61, 64, 74, 74, 76, 86, 91, "…", 3352, 3491, 3493, 3554, 3562]}}, "density_of_states": {"bin_width_cm-1": 200, "percent_of_modes": [20, 14, 10, 11, 11, 7, 7, 6, 5, 0, 0, 0, 0, 0, 0, 5, 4, 2]}, "mean_frequency_cm-1": 980, "mean_frequency_by_element_cm-1": {"Cs": 60, "V": 387, "C": 877, "O": 425, "N": 722, "H": 1668}, "debye_temperature_of_the_mean_frequency_K": 1881, "widest_gap_cm-1": 1429, "branch_groups": [{"branches": 32, "range_cm-1": [0, 188], "kinetic_energy_percent": {"O": 42, "C": 23, "Cs": 19}}, {"branches": 21, "range_cm-1": [210, 371], "kinetic_energy_percent": {"O": 53, "C": 24}}, {"branches": 1, "range_cm-1": [380, 382], "kinetic_energy_percent": {"N": 56, "O": 17, "C": 16}}, {"branches": 1, "range_cm-1": [408, 413], "kinetic_energy_percent": {"O": 50, "V": 21, "N": 14, "C": 11}}, {"branches": 1, "range_cm-1": [427, 431], "kinetic_energy_percent": {"N": 44, "C": 25, "H": 12, "O": 12}}, {"branches": 1, "range_cm-1": [446, 452], "kinetic_energy_percent": {"O": 32, "V": 32, "C": 18, "N": 14}}, {"branches": 1, "range_cm-1": [463, 470], "kinetic_energy_percent": {"C": 43, "O": 26, "N": 12}}, {"branches": 2, "range_cm-1": [480, 486], "kinetic_energy_percent": {"C": 50, "O": 23, "H": 12, "N": 12}}, {"branches": 1, "range_cm-1": [502, 507], "kinetic_energy_percent": {"C": 43, "N": 25, "O": 17, "H": 13}}, {"branches": 2, "range_cm-1": [520, 525], "kinetic_energy_percent": {"O": 36, "C": 32, "N": 25}}, {"branches": 7, "range_cm-1": [544, 599], "kinetic_energy_percent": {"H": 47, "C": 31, "O": 13}}, {"branches": 1, "range_cm-1": [620, 622], "kinetic_energy_percent": {"C": 52, "N": 32, "O": 11}}, {"branches": 8, "range_cm-1": [628, 700], "kinetic_energy_percent": {"H": 40, "C": 35, "O": 17}}, {"branches": 2, "range_cm-1": [732, 751], "kinetic_energy_percent": {"H": 93}}, {"branches": 7, "range_cm-1": [760, 807], "kinetic_energy_percent": {"H": 55, "C": 41}}, {"branches": 2, "range_cm-1": [826, 836], "kinetic_energy_percent": {"C": 50, "O": 25, "H": 16}}, {"branches": 1, "range_cm-1": [843, 857], "kinetic_energy_percent": {"H": 88}}, {"branches": 2, "range_cm-1": [880, 887], "kinetic_energy_percent": {"H": 63, "C": 32}}, {"branches": 1, "range_cm-1": [893, 896], "kinetic_energy_percent": {"C": 44, "N": 27, "O": 19, "H": 11}}, {"branches": 13, "range_cm-1": [915, 1008], "kinetic_energy_percent": {"H": 42, "O": 24, "C": 24}}, {"branches": 1, "range_cm-1": [1040, 1041], "kinetic_energy_percent": {"N": 43, "O": 32, "C": 20}}, {"branches": 2, "range_cm-1": [1055, 1056], "kinetic_energy_percent": {"C": 55, "H": 39}}, {"branches": 1, "range_cm-1": [1076, 1078], "kinetic_energy_percent": {"N": 77, "C": 11}}, {"branches": 1, "range_cm-1": [1092, 1096], "kinetic_energy_percent": {"N": 79, "C": 13}}, {"branches": 1, "range_cm-1": [1147, 1148], "kinetic_energy_percent": {"H": 63, "C": 31}}, {"branches": 1, "range_cm-1": [1159, 1159], "kinetic_energy_percent": {"H": 60, "C": 36}}, {"branches": 1, "range_cm-1": [1182, 1183], "kinetic_energy_percent": {"H": 86, "C": 12}}, {"branches": 1, "range_cm-1": [1190, 1193], "kinetic_energy_percent": {"H": 89, "C": 10}}, {"branches": 2, "range_cm-1": [1255, 1264], "kinetic_energy_percent": {"C": 55, "H": 39}}, {"branches": 2, "range_cm-1": [1273, 1275], "kinetic_energy_percent": {"C": 47, "H": 47}}, {"branches": 3, "range_cm-1": [1311, 1330], "kinetic_energy_percent": {"C": 51, "O": 22, "H": 19}}, {"branches": 3, "range_cm-1": [1384, 1391], "kinetic_energy_percent": {"C": 72, "H": 17}}, {"branches": 1, "range_cm-1": [1398, 1401], "kinetic_energy_percent": {"H": 53, "N": 23, "C": 23}}, {"branches": 1, "range_cm-1": [1438, 1442], "kinetic_energy_percent": {"C": 66, "H": 28}}, {"branches": 1, "range_cm-1": [1464, 1471], "kinetic_energy_percent": {"C": 58, "H": 34}}, {"branches": 1, "range_cm-1": [1481, 1487], "kinetic_energy_percent": {"C": 66, "H": 25}}, {"branches": 2, "range_cm-1": [1498, 1503], "kinetic_energy_percent": {"C": 68, "H": 30}}, {"branches": 1, "range_cm-1": [1533, 1541], "kinetic_energy_percent": {"C": 58, "N": 34}}, {"branches": 3, "range_cm-1": [1559, 1583], "kinetic_energy_percent": {"C": 77, "N": 11}}, {"branches": 2, "range_cm-1": [1601, 1608], "kinetic_energy_percent": {"H": 91}}, {"branches": 4, "range_cm-1": [1616, 1638], "kinetic_energy_percent": {"C": 78, "H": 11, "N": 10}}, {"branches": 2, "range_cm-1": [1687, 1690], "kinetic_energy_percent": {"H": 92}}, {"branches": 2, "range_cm-1": [3119, 3119], "kinetic_energy_percent": {"H": 92}}, {"branches": 2, "range_cm-1": [3150, 3150], "kinetic_energy_percent": {"H": 92}}, {"branches": 4, "range_cm-1": [3157, 3162], "kinetic_energy_percent": {"H": 92}}, {"branches": 2, "range_cm-1": [3213, 3214], "kinetic_energy_percent": {"H": 92}}, {"branches": 1, "range_cm-1": [3315, 3316], "kinetic_energy_percent": {"H": 96}}, {"branches": 3, "range_cm-1": [3325, 3362], "kinetic_energy_percent": {"H": 93}}, {"branches": 2, "range_cm-1": [3490, 3495], "kinetic_energy_percent": {"H": 96}}, {"branches": 2, "range_cm-1": [3554, 3565], "kinetic_energy_percent": {"H": 92}}], "zero_point_energy_meV_per_atom": 182.3, "vibrational_free_energy_meV_per_atom": {"50 K": 182, "100 K": 180, "200 K": 173, "298 K": 162, "600 K": 104, "1000 K": -13}, "vibrational_entropy_J_per_K_mol_atoms": {"50 K": 1.9, "100 K": 4.6, "200 K": 9.3, "298 K": 13.2, "600 K": 23.2, "1000 K": 32.8}, "isochoric_heat_capacity_J_per_K_mol_atoms": {"50 K": 2.8, "100 K": 5.1, "200 K": 8.6, "298 K": 11.4, "600 K": 17.0, "1000 K": 20.4}, "isochoric_specific_heat_at_298_K_J_per_g_K": 0.744, "mean_on_site_force_constant_N_per_m": {"Cs": 36, "V": 734, "C": 797, "O": 396, "N": 612, "H": 241}, "rms_displacement_along_one_axis_at_298_K_Å": null, "rms_displacement_along_one_axis_at_0_K_Å": null, "rms_displacement_by_axis_at_298_K_Å": null}, "structure": {"cell": {"a": 7.274, "b": 9.135, "c": 10.019, "alpha": 65.08, "beta": 82.89, "gamma": 76.58}, "sites": [["Cs", "2i", 0.1939, 0.2226, 0.4532], ["V", "2i", 0.2865, 0.7496, 0.7323], ["C", "2i", 0.071, 0.5525, 0.965], ["C", "2i", 0.1818, 0.098, 0.0117], ["C", "2i", 0.1894, 0.9941, 0.1616], ["C", "2i", 0.3146, 0.1957, 0.9489], ["C", "2i", 0.3272, 0.9892, 0.2481], ["C", "2i", 0.4125, 0.7016, 0.0353], ["C", "2i", 0.4529, 0.1964, 0.0348], ["C", "2i", 0.4582, 0.0926, 0.1874], ["O", "2i", 0.0455, 0.6284, 0.3076], ["O", "2i", 0.089, 0.6164, 0.8233], ["O", "2i", 0.155, 0.8706, 0.5922], ["O", "2i", 0.2661, 0.4882, 0.5531], ["O", "2i", 0.4148, 0.9112, 0.7267], ["O", "2i", 0.451, 0.6219, 0.6867], ["N", "2i", 0.1708, 0.5768, 0.0509], ["N", "2i", 0.2922, 0.6777, 0.9643], ["H", "2i", 0.0698, 0.4171, 0.6552], ["H", "2i", 0.0866, 0.6047, 0.2201], ["H", "2i", 0.0736, 0.1029, 0.9442], ["H", "2i", 0.0888, 0.9136, 0.2121], ["H", "2i", 0.2189, 0.5588, 0.4545], ["H", "2i", 0.313, 0.2755, 0.8323], ["H", "2i", 0.3425, 0.5452, 0.581], ["H", "2i", 0.3322, 0.9082, 0.3645], ["H", "2i", 0.4128, 0.6362, 0.1548]], "relaxed_in": "r²SCAN+rVV10", "starting_structure": "a measured one from the Crystallography Open Database"}, "ground_state": {"method": "r²SCAN+rVV10", "program": "dft", "energy_above_hull_meV_per_atom": 184, "magnetic_order": "none"}, "notes_on_the_results": {"notes": ["No mode is imaginary at the wavevectors that were calculated. Between them the interpolation dips to 13i cm⁻¹ in a few modes, which is probably its own error. Calculated directly at q = (−1/6, 1/3, 1/6), where it gave 12i, the lowest mode is 17 cm⁻¹.", "The mode of 19 cm⁻¹ at q = (1/2, 1/2, 0) is within the calculation's noise of zero, and so might be imaginary.", "The zone's boundary is listed only where a wave doubles the cell. The softest mode there has 36% of its kinetic energy on Cs, 29% on C, 20% on O and 11% on V. H moves furthest.", "The displacements are unsettled and may be far off, and the sums at 50 to 200 K are less sure than the rest, since they rest on the longest waves, which the interpolation makes too soft.", "The dispersion's lines are in the reciprocal axes of the conventional cell, and run from Γ up to the wave that doubles the primitive cell. A point with * is interpolated, which is least sure for the lowest branches, and can make a real mode imaginary. At ζ = 0 the longitudinal modes have their shift for that direction. Here the interpolation may well make the lowest modes too soft. Only the lowest and the highest modes are listed, and … stands for the rest."]}, "run_times": {"this_property": ["r²SCAN+rVV10 single point, 812 runs: from 15 s (54 atoms, 64 k-points) to 4.7 min (324 atoms, 8 k-points) on 16 vCPUs, summing to 15 h.", "r²SCAN DFPT permittivity and Born charges with their ground state (54 atoms, 36 k-points, further k-points of its own for the field's response): 3.7 min on 16 vCPUs (Intel Xeon).", "phonopy, phonon spectrum and thermal properties from given force constants (54 atoms): 1.9 min on 4 vCPUs (Intel Xeon).", "phonopy, phonon density of states from given force constants (54 atoms): 20 s on 4 vCPUs (Intel Xeon).", "phonopy, phonon dispersion from given force constants (54 atoms): 5 s on 4 vCPUs (Intel Xeon).", "Together these used 236 vCPU-hours."]}}